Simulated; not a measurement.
{"material": "P4/mmm TiAl(001) on Fm-3m ThGe(100)", "family": "joints between two conductors", "design": {"substrate": "ThGe", "film": "TiAl", "fit": 1}, "method": "One abrupt interface between two stoichiometric slabs in vacuum, at 0 K, with the film strained to the substrate. Indices are on the axes of each space group's standard setting. Each crystal was relaxed beforehand in r²SCAN+rVV10 in VASP. The learned potential PET-MAD ranked its faces and endings, and with D3 chose the arrangement, and but for magnetic metals and some other magnets set the film's thinning and inner displacements and each slab's far face, which DFT holds as they are. r²SCAN+rVV10 in our DFT code (PAW, 480 eV, dipole correction) relaxed up to 6 Å on each side of the interface, and the same atoms of each slab alone, for up to three pairs of endings. The values are those of the pair with the highest work of separation less the cost of its two cuts, which is the potential's less what the bare slabs gain in DFT.", "check_against_measurements": {"summary": "The works were compared with published values for 30 pairs. The 6 pairs of solid elements, whose values rest on estimated surface energies, were 0.27 J/m² off (root mean square), but the 24 of a metal on a carbide, nitride or boride, mostly measured as liquid drops and then raised by 28% (the median by which the solid metals' calculated surface energies exceed their liquids' measured surface tensions), were 1.3 J/m² too high on average, and their differences hardly beat predicting none (1.15 against 1.26 J/m²). The work functions of 41 faces, nearly all of elements, were 0.31 eV off, and 0.11 eV too low on average. Works between other compounds, and the distance, are unchecked. About a fifth of the library was added after this comparison: most of its magnets, ordered alloys and semimetals, every crystal of over 24 atoms, and those with Pr, Nd or a noble gas.", "properties": {"work of separation": {"bar": "missed, with an error in a change of 1.18 J/m², against a bar of 0.45 and 1.44 for predicting no change", "least_change_taken_as_resolved": "1.45 J/m²"}, "contact potential": {"bar": "missed, with an error in a change of 0.41 eV, against a bar of 0.30 and 0.82 for predicting no change", "least_change_taken_as_resolved": "0.45 eV"}}}, "warnings": ["Nothing tests how far the two crystals would react in time, or whether this interface could be grown. Other faces, endings or oxygen contents can give very different values."], "substrate": {"formula": "ThGe", "space_group": "Fm-3m", "lattice_lengths_A": [6.074, 6.074, 6.074], "face": "(100)", "cells_in_the_ending": 1, "outer_planes_before_relaxing": "ThGe, ThGe at 3.0 Å", "on_the_relaxed_bare_face": "each element's outermost atom lies at a depth of 0.0 Å for Ge and 0.1 Å for Th", "bare_work_function_eV": 3.84}, "film": {"formula": "TiAl", "space_group": "P4/mmm", "lattice_lengths_A": [2.806, 2.806, 4.061], "face": "(001)", "cells_in_the_ending": 1, "outer_planes_before_relaxing": "Ti, Al at 2.0 Å", "on_the_relaxed_bare_face": "each element's outermost atom lies at a depth of 0.0 Å for Ti and 1.9 Å for Al", "note": "The lattice lengths are the unstrained crystal's, and the bare levels the strained film's.", "bare_work_function_eV": 4.6}, "fit": "9 cells of TiAl(001) on 4 of ThGe(100), with [010] along [011], in 73.8 Å² and 86 atoms; the film is strained by +2.0% and +2.0% in the plane and −2.2% along its normal", "values": {"work_of_separation_J_per_m2": 2.88, "shortest_distance_across_A": 2.62, "contact_potential_eV": 0.76}, "standard_errors": {}, "definitions": {"work_of_separation_J_per_m2": "The energy to part the interface into two relaxed slabs, with the film still strained.", "shortest_distance_across_A": "The shortest distance between an atom of the substrate and one of the film.", "contact_potential_eV": "The film's work function less the substrate's, on the bare faces that join."}, "search": ["the learned potential PET-MAD, with D3's dispersion, relaxed 32 placings of 2 pairs of endings, and has a work of separation of 2.97 J/m² for this one", "ThGe ends, before relaxing and in one cell of its face, in ThGe, ThGe at 3.0 Å", "TiAl ends, before relaxing and in one cell of its face, in Ti, Al at 2.0 Å"], "other_endings": ["in the same DFT with TiAl ending in Al, Ti at 2.0 Å, which ranks 0.78 J/m² behind: contact potential +0.36 eV and work of separation 2.12 J/m², with a bare work function of 4.20 eV for TiAl and Al–Ge nearest across (its joined cell's furthest atom, of Ge, moved 0.59 Å)"], "bonding": "shortest distance across 2.62 Å (Ti–Ge, the film's atom first); contacts within 1.17 times their covalent radii and 0.7 Å of both atoms' shortest: Ti–Ge 16.3 per nm² at 2.62–3.12 Å, Ti–Th 12.2 per nm² at 3.13–3.69 Å", "structure": {"cell_A": [[8.59, 0.0, 0.0], [0.0, 8.59, 0.0], [0.0, 0.0, 34.56]], "symbols": "Th Ge Th Ge Th Ge Th Ge Th Ge Th Ge Th Ge Th Ge Th Ge Th Ge Th Ge Th Ge Th Ge Th Ge Th Ge Th Ge Al Ti Al Ti Al Ti Al Ti Al Ti Al Ti Al Ti Al Ti Al Ti Al Ti Al Ti Al Ti Al Ti Al Ti Al Ti Al Ti Al Ti Al Ti Al Ti Al Ti Al Ti Al Ti Al Ti Al Ti Al Ti Al Ti Al Ti", "substrate_atoms": 32, "positions_from_the_learned_potential_A": [[2.15, 2.15, 6.76], [0.01, 8.59, 6.59], [0.0, 0.0, 9.71], [2.15, 2.15, 9.69], [2.15, 2.15, 12.7], [0.0, 0.01, 12.67], [0.0, 8.58, 15.51], [2.22, 2.07, 16.07], [2.15, 6.44, 6.76], [0.01, 4.29, 6.59], [0.0, 4.3, 9.71], [2.15, 6.45, 9.69], [2.15, 6.44, 12.7], [0.0, 4.3, 12.71], [0.0, 4.3, 15.62], [2.23, 6.52, 16.07], [6.45, 2.15, 6.76], [4.3, 8.59, 6.59], [4.3, 0.0, 9.71], [6.44, 2.15, 9.69], [6.45, 2.15, 12.7], [4.3, 0.01, 12.69], [4.3, 0.0, 15.57], [6.37, 2.08, 16.06], [6.45, 6.44, 6.76], [4.3, 4.29, 6.59], [4.3, 4.3, 9.71], [6.44, 6.45, 9.69], [6.45, 6.44, 12.7], [4.3, 4.3, 12.67], [4.29, 4.29, 15.51], [6.37, 6.51, 16.07], [0.01, 4.29, 27.97], [7.17, 5.72, 26.12], [0.01, 4.29, 24.13], [7.17, 5.72, 22.18], [0.01, 4.3, 20.25], [7.2, 5.7, 18.33], [2.87, 4.29, 27.97], [1.44, 5.72, 26.12], [2.87, 4.29, 24.13], [1.44, 5.72, 22.18], [2.92, 4.29, 20.18], [1.41, 5.7, 18.33], [5.73, 4.29, 27.97], [4.3, 5.72, 26.12], [5.73, 4.29, 24.13], [4.3, 5.72, 22.19], [5.68, 4.3, 20.18], [4.3, 5.89, 18.13], [0.01, 1.43, 27.97], [7.17, 2.86, 26.12], [0.01, 1.43, 24.13], [7.17, 2.86, 22.18], [0.01, 1.38, 20.18], [7.19, 2.89, 18.33], [2.87, 1.43, 27.97], [1.44, 2.86, 26.12], [2.87, 1.43, 24.13], [1.44, 2.87, 22.18], [2.82, 1.49, 20.23], [1.41, 2.9, 18.33], [5.73, 1.43, 27.97], [4.3, 2.86, 26.12], [5.73, 1.43, 24.13], [4.3, 2.87, 22.19], [5.79, 1.49, 20.24], [4.3, 2.7, 18.13], [0.01, 7.16, 27.97], [7.17, 8.59, 26.12], [0.01, 7.16, 24.13], [7.17, 8.59, 22.19], [0.01, 7.21, 20.18], [7.0, 0.0, 18.13], [2.87, 7.16, 27.97], [1.44, 8.59, 26.12], [2.87, 7.16, 24.13], [1.43, 8.59, 22.19], [2.82, 7.11, 20.24], [1.6, 8.59, 18.13], [5.73, 7.16, 27.97], [4.3, 8.59, 26.12], [5.73, 7.16, 24.13], [4.3, 8.59, 22.13], [5.79, 7.11, 20.24], [4.3, 8.59, 18.62]], "relaxed_positions_A": [[2.15, 2.15, 6.76], [0.01, 8.59, 6.59], [0.0, 0.0, 9.71], [2.15, 2.15, 9.69], [2.14, 2.15, 12.74], [0.0, 0.0, 12.68], [0.0, 8.59, 15.58], [2.18, 2.12, 16.03], [2.15, 6.44, 6.76], [0.01, 4.29, 6.59], [0.0, 4.3, 9.71], [2.15, 6.45, 9.69], [2.14, 6.45, 12.74], [0.0, 4.3, 12.67], [0.0, 4.3, 15.58], [2.19, 6.48, 16.03], [6.45, 2.15, 6.76], [4.3, 8.59, 6.59], [4.3, 0.0, 9.71], [6.44, 2.15, 9.69], [6.45, 2.15, 12.74], [4.3, 0.0, 12.72], [4.3, 0.0, 15.69], [6.41, 2.11, 16.03], [6.45, 6.44, 6.76], [4.3, 4.29, 6.59], [4.3, 4.3, 9.71], [6.44, 6.45, 9.69], [6.45, 6.45, 12.74], [4.3, 4.3, 12.68], [4.3, 4.3, 15.58], [6.41, 6.48, 16.03], [0.0, 4.3, 28.08], [7.16, 5.73, 26.23], [0.0, 4.3, 24.24], [7.17, 5.72, 22.26], [0.0, 4.3, 20.3], [7.17, 5.72, 18.42], [2.87, 4.3, 28.08], [1.44, 5.73, 26.23], [2.87, 4.3, 24.24], [1.43, 5.72, 22.26], [2.91, 4.3, 20.27], [1.43, 5.72, 18.42], [5.73, 4.3, 28.08], [4.3, 5.73, 26.23], [5.73, 4.3, 24.24], [4.3, 5.71, 22.28], [5.69, 4.3, 20.27], [4.3, 5.94, 18.26], [0.0, 1.43, 28.08], [7.16, 2.86, 26.23], [0.0, 1.43, 24.24], [7.17, 2.87, 22.26], [0.0, 1.39, 20.27], [7.17, 2.87, 18.42], [2.87, 1.43, 28.08], [1.44, 2.86, 26.23], [2.87, 1.43, 24.24], [1.43, 2.87, 22.26], [2.8, 1.5, 20.36], [1.43, 2.87, 18.42], [5.73, 1.43, 28.08], [4.3, 2.86, 26.23], [5.73, 1.43, 24.24], [4.3, 2.89, 22.28], [5.8, 1.5, 20.36], [4.3, 2.65, 18.26], [0.0, 7.16, 28.08], [7.16, 8.59, 26.23], [0.0, 7.16, 24.24], [7.19, 8.59, 22.28], [0.0, 7.21, 20.27], [6.95, 0.0, 18.26], [2.87, 7.16, 28.08], [1.44, 8.59, 26.23], [2.87, 7.16, 24.24], [1.41, 8.59, 22.28], [2.8, 7.1, 20.36], [1.65, 8.59, 18.26], [5.73, 7.16, 28.08], [4.3, 8.59, 26.23], [5.73, 7.16, 24.24], [4.3, 8.59, 22.25], [5.8, 7.1, 20.36], [4.3, 8.59, 18.82]], "largest_force_eV_per_A": 0.025}, "run_times": ["structure search with the learned potential PET-MAD and D3 (86 atoms): 170 s on 16 vCPUs (AMD EPYC).", "r²SCAN+rVV10 relaxation of a slab in our DFT code, 5 runs (32 to 86 atoms): 36 to 213 s each on 16 vCPUs (AMD EPYC).", "r²SCAN+rVV10 single point of a slab in our DFT code, 5 runs (32 to 86 atoms): 15 to 135 s each on 16 vCPUs (AMD EPYC)."]}